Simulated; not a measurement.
{"title": "Dissociative adsorption, on bare monoclinic ZrO₂(-111): H₂S dissociates at a bond to H", "sort": "dissociative adsorption", "process": "Steps of this sort occur in chemical vapour and atomic layer deposition. These molecules and this surface are one of many combinations that were calculated for comparison, and need not be a working process.", "equation": "H₂S → SH* + H*", "notation": "A star marks what is bound to the surface.", "surface": "bare monoclinic ZrO₂(-111)", "molecules": ["H₂S, hydrogen sulfide"], "series": [{"series": "on several surfaces: H₂S dissociates at a bond to H", "what_changes": "the surface", "here": "bare monoclinic ZrO₂(-111)"}, {"series": "on bare monoclinic ZrO₂(-111): HY dissociates at a bond to H", "what_changes": "the molecule HY", "here": "H₂S"}], "method": {"slab": "The slab was cut from the bulk crystal, with 3 trilayers, of which the lowest is held. Its back is bare and relaxed. The cell has r²SCAN+rVV10's own lattice constants. For this record DFT relaxed all but the 36 held atoms of the slab's 108 (Zr₃₆O₇₂), in a periodic cell of 11.97 by 12.18 Å at 114° (1.33 nm²) that is 25 Å high. Any DFT that went into making the slab beforehand, as for its lattice constants, was done in our DFT code, another plane-wave PAW code.", "dft": "Plane-wave PAW DFT in VASP 6.6.1, with a cutoff of 500 eV, the Γ point alone, Gaussian smearing of 0.01 eV and a dipole correction. Each gas is one molecule in a box, at the same cutoff. The PAW datasets are VASP's H_GW, O_GW_new, S_h and Zr_sv_GW, whose projectors are applied in real space on slabs. Structures were converged on r²SCAN+rVV10's own forces, to 0.03 eV/Å unless a doubt says otherwise, by our optimiser, in which a learned potential only chooses the next point. Each energy is then a single point from a fresh start, with its total moment held at a whole number. Where a closed shell on a slab had orbitals that polarise easily, or a narrow gap, a start with opposed moments was tried too, and a triplet if that won, if the gap was narrow or, in r²SCAN+rVV10, if one atom had filled and empty levels close together. A molecule with a small gap was tried at other total moments. Other methods began from r²SCAN+rVV10's moments, and on a slab kept an open shell's total. The lowest state is given, and that search can miss a lower one. The values in HSE06-D3(BJ), rev-vdW-DF2 and RPBE are such single points on r²SCAN+rVV10's structures, and not those methods' own minima or saddles. RPBE has no dispersion term, so can put a state that dispersion binds, as it does a large adsorbed molecule, far too high. Short launches in RPBE start each run, seed its spins, and print the charges of r²SCAN+rVV10's orbitals, which they then hold still. Their energies and forces, of which VASP can warn, aren't used.", "search": "Paths were searched with the potential PET-MAD (PET-MAD-S 1.6, learned from r²SCAN without spin), with D3(BJ) added. From 8 choices of reacting atoms it relaxed 196 poses with the bonds half made, tried to climb from 21 of them to saddles, and drove the bonds from 20 other starts, and found 29 paths, repeats included. The choices were of these sorts: with the molecule's H brought to an O atom bonded to two Zr, and its S to a Zr atom bonded to six O, across the bond between those; with the molecule's H brought to an O atom bonded to two Zr, and its S to a Zr atom bonded to six O; with the molecule's H brought to an O atom bonded to three Zr, and its S to a Zr atom bonded to six O, across the bond between those; with the molecule's H brought to an O atom bonded to three Zr, and its S to a Zr atom bonded to six O; with the molecule's H brought to an O atom bonded to four Zr, and its S to a Zr atom bonded to six O; with the molecule's H brought to an O atom bonded to four Zr, and its S to a Zr atom bonded to six O, across the bond between those. A second learned potential made 147 further searches for saddles and relaxed 200 poses of the adsorbed gas. 4 of the lowest paths were then tried in DFT. The record gives one that runs downhill from the gas if there is one, and otherwise the lowest, preferring those without side reactions. Each saddle has a negative curvature in DFT, and was followed down on both sides. A lower path, or another reaction altogether, may exist. Any barrier between the gas and the path's start wasn't searched for in DFT.", "zero_point_terms": "They are harmonic, from the vibrations of 13 atoms at and around the reacting bonds, with all the others held. Each is for r²SCAN+rVV10's own states, and needn't suit a method whose value is between others. DFT's are from central differences of 0.03 Å, which soften the turning of an X–H, so that a free H₂'s or HF's reads up to about 200i cm⁻¹. "}, "known_errors": ["This sort of step missed our check against measurements. Against 2 measured activation energies of water's and methanol's sticking on Si(001), with zero-point terms added, r²SCAN+rVV10 was off by 0.45 eV on average (123% of their mean size), and too low in each. On the same structures the error was 0.27 eV (74%) in HSE06-D3(BJ), 0.33 eV (92%) in rev-vdW-DF2, 0.15 eV (40%) in RPBE. An apparent activation energy of sticking is only a rough measure of the saddle's energy from the gas. No precursor was checked. These checks, and any counts of repeated searches, are from calculations in our DFT code, another code. On our DFT code's structures for 81 cases, VASP's barriers and energies differed from that code's by a mean 0.016 eV in r²SCAN+rVV10 (1.4% of their mean size), by 0.009 eV or less in HSE06-D3(BJ) and RPBE (under 1%), and by 0.031 eV in rev-vdW-DF2 (3%). In the 38 quickest of 64 cases that were repeated whole, r²SCAN+rVV10's values differed by a median 0.013 eV (1%). But three of those searches ended with another path or site, and had values up to fourfold, or 1.5 eV, apart.", "In 97 random steps of this kind, searched with one potential, a second search with twice the tries found a path more than 0.1 eV lower, or one with no barrier, in 16, where barriers averaged 0.9 eV. Three slower ones hadn't ended, and neither search can find a mechanism that wasn't among its routes.", "In our DFT code, a finer k-mesh moved barriers and reaction energies by under 0.01 eV on average (under 1%), and by 0.17 eV at most.", "Energies are electronic ones, extrapolated to no smearing, with no zero-point, thermal or entropy terms and no spin–orbit coupling. They hold for this slab and coverage, and the slab's size wasn't varied for this case."], "reacting_bonds": {"site_and_mechanism": "with the molecule's H brought to an O atom bonded to two Zr, and its S to a Zr atom bonded to six O", "bonds_to_form": ["H110–O107", "S109–Zr93"], "bonds_to_break": ["H110–S109"]}, "outcome": "One saddle was found on the path.", "values": [{"quantity": "barrier", "definition": "The energy of the saddle less that of the path's start.", "eV": {"r²SCAN+rVV10": 0.02, "HSE06-D3(BJ)": 0.03, "rev-vdW-DF2": 0.02, "RPBE": 0.06}, "agreement": "The slab's 3 methods with dispersion span 0.01 eV.", "zero_point_term_to_add_eV": {"r²SCAN+rVV10": -0.06}}, {"quantity": "saddle's energy from the gas", "definition": "The energy of the saddle less that of the reactants apart. It's negative where the saddle lies below the gas's level.", "eV": {"r²SCAN+rVV10": -0.82, "HSE06-D3(BJ)": -0.87, "rev-vdW-DF2": -0.75, "RPBE": -0.11}, "agreement": "The slab's 3 methods with dispersion agree on the sign, and span 0.12 eV, or 15% of r²SCAN+rVV10's value. RPBE, without dispersion, has the same sign as r²SCAN+rVV10.", "zero_point_term_to_add_eV": {"r²SCAN+rVV10": 0.02}}, {"quantity": "reverse barrier", "definition": "The energy of the saddle less that of the path's end.", "eV": {"r²SCAN+rVV10": 0.42, "HSE06-D3(BJ)": 0.49, "rev-vdW-DF2": 0.33, "RPBE": 0.39}, "agreement": "The slab's 3 methods with dispersion span 0.16 eV, or 38% of r²SCAN+rVV10's value.", "zero_point_term_to_add_eV": {"r²SCAN+rVV10": -0.11}}, {"quantity": "adsorption energy", "definition": "The energy of the path's start less that of the reactants apart. It's negative where the gas binds, before it reacts. Only places near the reacting sites were searched.", "eV": {"r²SCAN+rVV10": -0.84, "HSE06-D3(BJ)": -0.9, "rev-vdW-DF2": -0.77, "RPBE": -0.17}, "agreement": "The slab's 3 methods with dispersion agree on the sign, and span 0.13 eV, or 15% of r²SCAN+rVV10's value. RPBE, without dispersion, has the same sign as r²SCAN+rVV10.", "zero_point_term_to_add_eV": {"r²SCAN+rVV10": 0.08}}, {"quantity": "reaction energy", "definition": "The energy of the path's end less that of the reactants apart. It's negative where the step releases energy. The product is the minimum in which this path ends, and may not be the lowest.", "eV": {"r²SCAN+rVV10": -1.24, "HSE06-D3(BJ)": -1.36, "rev-vdW-DF2": -1.07, "RPBE": -0.5}, "agreement": "The slab's 3 methods with dispersion agree on the sign, and span 0.29 eV, or 23% of r²SCAN+rVV10's value. RPBE, without dispersion, has the same sign as r²SCAN+rVV10.", "zero_point_term_to_add_eV": {"r²SCAN+rVV10": 0.13}}, {"quantity": "reaction energy to the lowest product found", "definition": "The same equation's energy, to the lowest product of a separate search over sites and conformers, which a learned potential proposed and DFT relaxed. No path to that product was calculated. This case's series take this value. Its route or site, before it relaxed: with the molecule's H brought to an O atom bonded to two Zr, and its S to a Zr atom bonded to six O, across the bond between those. In it Zr97 is bonded to O73, O76, O94, O107, O103, O100 and S109; O107 is bonded to H110, Zr97 and Zr83; S109 is bonded to H111, Zr90 and Zr97; H110 is bonded to O107.", "eV": {"r²SCAN+rVV10": -1.76, "HSE06-D3(BJ)": -1.88, "rev-vdW-DF2": -1.56, "RPBE": -0.79}, "agreement": "The slab's 3 methods with dispersion agree on the sign, and span 0.32 eV, or 18% of r²SCAN+rVV10's value. RPBE, without dispersion, has the same sign as r²SCAN+rVV10."}], "rate_constants": {"about": "log₁₀ of rates in s⁻¹ over one saddle at one site, by harmonic transition-state theory. Each takes its method's energies, and r²SCAN+rVV10's quantum vibrations of the atoms that the zero-point terms cover, with those under 50 cm⁻¹ raised to that. The spread is that of the methods with dispersion. It isn't the whole error, since tunnelling, other paths, anharmonic motion and the other atoms' entropy are left out. None is given where a barrier is too low for the theory, or from a molecule that the method binds by under 3kT. They haven't been checked against measurements, and aren't rates of growth or etching.", "tables": [{"of": "Backwards from the path's end over the saddle.", "rates": [{"celsius": 100, "log10_per_second": {"r²SCAN+rVV10": 8.3, "HSE06-D3(BJ)": 7.2, "rev-vdW-DF2": 9.4, "RPBE": 8.6}, "spread_in_decades": 2.2}, {"celsius": 200, "log10_per_second": {"r²SCAN+rVV10": 9.1, "HSE06-D3(BJ)": 8.3, "rev-vdW-DF2": 10.1, "RPBE": 9.4}, "spread_in_decades": 1.8}, {"celsius": 300, "log10_per_second": {"r²SCAN+rVV10": 9.7, "HSE06-D3(BJ)": 9.0, "rev-vdW-DF2": 10.5, "RPBE": 9.9}, "spread_in_decades": 1.5}, {"celsius": 400, "log10_per_second": {"r²SCAN+rVV10": 10.1, "HSE06-D3(BJ)": 9.6, "rev-vdW-DF2": 10.8, "RPBE": 10.3}, "spread_in_decades": 1.2}]}]}, "notes": ["In the potential, 9 of the 29 paths that were found reached the product with no saddle.", "HSE06-D3(BJ)'s exact exchange is on VASP's coarser grid (PRECFOCK = Fast). "], "states": {"about": "All of these are r²SCAN+rVV10's, unless a key names another method. An atom's number is its place in the cell, and a bonded neighbour is any atom within about 1.3 times the sum of the covalent radii, which at a saddle can be a mere contact. Energies count from the surface before the step, with any arriving gas far away. An imaginary wavenumber is from DFT's curvature along a direction that the optimiser's model gave, so its size is roughly a lower limit. Stiff vibrations are the harmonic ones above 1300 cm⁻¹, of the atoms around the reacting bonds alone. A slab's gap and edges are those of the whole thin slab at its k-points, surface states and underside included, so they aren't the material's own. Where a molecule has no bound empty level, its LUMO is a state of its box. The dipole is the whole cell's, and is positive where its positive end is on top. Bader's charges are from VASP's smooth valence density, in basins that critic2 found, and in tests lay up to 0.23 e from those of our DFT code (about 6% of Si's, and 10% of H's). ", "in_order": [{"state": "the surface before the step", "is": "a minimum", "bonded_neighbours_Å": {"Zr93": "O72 2.02, O105 2.08, O86 2.11, O96 2.17, O81 2.24, O100 2.24", "O107": "Zr83 1.98, Zr97 1.98"}, "bader_charges_e": {"Zr93": 2.65, "O107": -1.21}, "gap_eV": {"r²SCAN+rVV10": 4.16, "HSE06-D3(BJ)": 5.25}, "band_edges_from_the_vacuum_eV": {"r²SCAN+rVV10": {"highest_filled": -6.88, "lowest_empty": -2.72}, "HSE06-D3(BJ)": {"highest_filled": -7.57, "lowest_empty": -2.32}}, "dipole_e_Å": 0.0}, {"state": "the arriving gas", "is": "a molecule of H₂S", "lengths_Å": {"H110–S109": 1.34}, "stiff_vibrations_per_cm": [2692, 2705], "bonded_neighbours_Å": {"S109": "H110 1.34, H111 1.34", "H110": "S109 1.34"}, "bader_charges_e": {"S109": 0.12, "H110": -0.06}, "homo_lumo_gap_eV": {"r²SCAN+rVV10": 6.15, "HSE06-D3(BJ)": 6.45}}, {"state": "the path's start", "is": "a minimum", "energy_eV": -0.84, "lengths_Å": {"H110–O107": 1.83, "S109–Zr93": 2.84, "H110–S109": 1.38}, "stiff_vibrations_per_cm": [2153, 2663], "bonded_neighbours_Å": {"Zr93": "O105 2.08, O72 2.09, O86 2.13, O96 2.17, O81 2.24, O100 2.30, S109 2.84", "O107": "Zr97 2.02, Zr83 2.02", "S109": "H111 1.34, H110 1.38, Zr93 2.84", "H110": "S109 1.38"}, "bader_charges_e": {"Zr93": 2.64, "O107": -1.24, "S109": -0.07, "H110": 0.17, "sum over the atoms from the gas": 0.03}, "gap_eV": {"r²SCAN+rVV10": 4.15, "HSE06-D3(BJ)": 5.24}, "dipole_e_Å": 0.09}, {"state": "the saddle", "is": "a saddle", "energy_eV": -0.82, "lengths_Å": {"H110–O107": 1.46, "S109–Zr93": 2.79, "H110–S109": 1.49}, "angles_deg": {"S109–H110–O107": 171, "H110–S109–Zr93": 85}, "imaginary_wavenumber_per_cm": 331, "stiff_vibrations_per_cm": [2659], "bonded_neighbours_Å": {"Zr93": "O105 2.09, O72 2.11, O86 2.13, O96 2.17, O81 2.25, O100 2.31, S109 2.79", "O107": "Zr97 2.05, Zr83 2.06", "S109": "H111 1.34, H110 1.49, Zr93 2.79", "H110": "S109 1.49"}, "bader_charges_e": {"Zr93": 2.64, "O107": -1.24, "S109": -0.27, "H110": 0.34, "sum over the atoms from the gas": -0.01}, "gap_eV": {"r²SCAN+rVV10": 4.12, "HSE06-D3(BJ)": 5.1}, "dipole_e_Å": -0.06}, {"state": "the path's end", "is": "a minimum", "energy_eV": -1.24, "lengths_Å": {"H110–O107": 0.99, "S109–Zr93": 2.58, "H110–S109": 2.29}, "stiff_vibrations_per_cm": [2658, 3259], "bonded_neighbours_Å": {"Zr93": "O105 2.10, O86 2.16, O96 2.17, O72 2.23, O81 2.26, O100 2.34, S109 2.58", "O107": "H110 0.99, Zr97 2.16, Zr83 2.18", "S109": "H111 1.34, Zr93 2.58", "H110": "O107 0.99"}, "bader_charges_e": {"Zr93": 2.62, "O107": -1.35, "S109": -0.53, "H110": 0.65, "sum over the atoms from the gas": 0.03}, "gap_eV": {"r²SCAN+rVV10": 3.0, "HSE06-D3(BJ)": 3.84}, "dipole_e_Å": -0.31}]}, "structures": {"about": "Positions in Å of the reacting groups and the atoms that hold them, with the vacuum along +z. The slab is periodic in its plane, so two bonded atoms may be printed a cell apart. The minima and saddles are r²SCAN+rVV10's.", "the path's start": "O72 -1.10 6.63 11.68; O81 -3.17 7.47 12.90; Zr83 2.11 9.25 13.34; O86 0.89 7.59 13.52; Zr93 -1.14 7.01 13.74; O96 0.12 5.25 13.92; Zr97 -0.54 10.99 13.89; O100 -1.77 9.16 14.28; O105 -2.35 5.42 14.37; O107 0.96 10.00 14.82; S109 -0.50 7.66 16.43; H110 0.27 8.67 15.88; H111 0.54 6.86 16.73", "the saddle": "O72 -1.10 6.62 11.68; O81 -3.17 7.47 12.91; Zr83 2.12 9.23 13.32; O86 0.89 7.59 13.45; Zr93 -1.14 7.02 13.76; O96 0.13 5.26 13.93; Zr97 -0.55 10.99 13.87; O100 -1.78 9.18 14.27; O105 -2.34 5.42 14.37; O107 0.92 9.94 14.83; S109 -0.37 7.76 16.33; H110 0.37 8.86 15.65; H111 0.70 7.00 16.59", "the path's end": "O72 -1.10 6.63 11.68; O81 -3.15 7.48 12.96; Zr83 2.17 9.19 13.25; O86 0.90 7.61 13.48; Zr93 -1.14 7.02 13.88; O96 0.12 5.26 13.92; Zr97 -0.62 11.02 13.84; O100 -1.77 9.25 14.28; O105 -2.36 5.38 14.35; O107 0.96 9.98 14.89; S109 -0.58 7.52 16.35; H110 0.65 9.24 15.47; H111 0.13 6.42 16.65"}, "run_times": ["search for the step's paths with the learned potential PET-MAD and D3(BJ) (111 atoms): 3,257 s on 16 vCPUs (Intel Xeon).", "first guesses at the step's saddles with the learned potential PET-MAD and D3(BJ) (111 atoms): 215 s on 16 vCPUs (Intel Xeon).", "searches for saddles and their ends with a learned potential, and not DFT, 3 runs (111 atoms): 8 to 189 s each on one shared H100.", "turning groups about their bonds, with no energies: 3 s on 4 vCPUs (AMD EPYC).", "relaxations with a learned potential, and not DFT, 2 runs (111 atoms): 29 to 50 s each on one shared H100.", "checks of the proposed structures with the learned potential PET-MAD and D3(BJ), 2 runs (111 atoms): 25 to 206 s each on 8 vCPUs (AMD EPYC).", "r²SCAN+rVV10 relaxation in VASP, with the learned potential PET-MAD choosing the steps, 8 runs (108 to 111 atoms): 362 to 789 s each on 32 vCPUs (AMD EPYC, Intel Xeon).", "r²SCAN+rVV10 single point in VASP, after a rough start in RPBE, 11 runs (108 to 111 atoms): 251 to 389 s each on 32 vCPUs (AMD EPYC, Intel Xeon).", "r²SCAN+rVV10 relaxation of a molecule in VASP, with the learned potential PET-MAD choosing the steps (3 atoms): 68 s on 8 vCPUs (AMD EPYC).", "r²SCAN+rVV10 single point of a molecule in VASP, after a rough start in RPBE (3 atoms): 72 s on 8 vCPUs (AMD EPYC).", "r²SCAN+rVV10 search for saddles and their ends in VASP, with the learned potential PET-MAD choosing the steps (111 atoms): 11,832 s on 32 vCPUs (AMD EPYC).", "search for the lowest product with the learned potential PET-MAD and D3(BJ) (111 atoms): 335 s on 16 vCPUs (AMD EPYC).", "rev-vdW-DF2 single point in VASP, after a rough start in RPBE, 5 runs (108 to 111 atoms): 318 to 587 s each on 16 vCPUs (AMD EPYC, Intel Xeon).", "RPBE single point in VASP, after a rough start in RPBE, 5 runs (108 to 111 atoms): 188 to 333 s each on 16 vCPUs (AMD EPYC, Intel Xeon).", "HSE06-D3(BJ) single point in VASP, after a rough start in RPBE, 5 runs (108 to 111 atoms): 792 to 944 s each on 32 vCPUs (AMD EPYC, Intel Xeon).", "rev-vdW-DF2 single point of a molecule in VASP, after a rough start in RPBE (3 atoms): 44 s on 8 vCPUs (Intel Xeon).", "RPBE single point of a molecule in VASP, after a rough start in RPBE (3 atoms): 30 s on 8 vCPUs (Intel Xeon).", "HSE06-D3(BJ) single point of a molecule in VASP, after a rough start in RPBE (3 atoms): 36 s on 8 vCPUs (Intel Xeon).", "r²SCAN+rVV10 force constants by finite differences in VASP, 4 runs (108 to 111 atoms): 6,020 to 14,051 s each on 32 vCPUs (AMD EPYC, Intel Xeon).", "r²SCAN+rVV10 force constants by finite differences in VASP (3 atoms): 723 s on 8 vCPUs (Intel Xeon)."]}